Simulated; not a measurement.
{"property": "energy of a planar fault in a random alloy", "host": "Cu", "host_structure": "fcc", "alloy": "Cu(1−x)Si(x) at x = 0.083", "fault": "intrinsic stacking fault on (1 1 1)", "series": ["The intrinsic stacking fault on (1 1 1) in fcc Cu(1−x)Si(x)", "The intrinsic stacking fault on (1 1 1) in fcc Cu with a guest on a twelfth of the sites of Cu"], "definition": "The energy is the excess over the same cell before it slips, for each unit of area. It's the mean over six planes, each slipped in turn, with no atoms changing places, and so with no segregation. The alloy is taken as random, in the host's structure, and needn't be stable so. A negative energy means that the faulted alloy lies below the perfect one.", "method": "r²SCAN, with plane waves and PAW, in a leaning periodic cell of 72 atoms with no vacuum, and one fault in its 12 Å. The cell is a special quasirandom one of our own making, with as many guests in each plane, annealed so that their pairs, and the changes in those on slipping, are near a random alloy's. Its volume and atoms were relaxed. After each slip the atoms and the cell's height relaxed again. The plane waves faded out smoothly about a cutoff of 450 eV, with Gaussian smearing of 0.2 eV, and energies are taken to zero width. It was relaxed on 3×3×2 k-points, and its energy is on 6×6×4. The DFT code's search for lower electronic states ran on each final structure, on the coarser mesh, and included magnetic ones. PBEsol and RPBE repeated every slip as single points on r²SCAN's structures, at 360 and 360 eV. The structures were scaled by 0.997 for PBEsol and 1.027 for RPBE, which brings the pure host to that functional's own volume. There is no spin–orbit coupling, and no vibration or temperature. r²SCAN took 3 such cells, from different seeds, and the energy is their mean. The other methods took the first alone, and add r²SCAN's change from that to the mean. The details below are the first's.", "known_errors": "The changes from the pure host missed their check against six measured alloys, of Cu, Ag, Ni and Ge. All fell, as measured, but five fell too far, and the median error was 91% (19 mJ/m²). In Cu that can take the energy below zero, where the measured ones stay positive. The one semiconductor was GeSi, whose measured change is within its own error. Real alloys needn't be random. Denser k-meshes moved three metallic alloys' energies by about 2 mJ/m² or less, which is up to a third of a small one. Six pure metals in this short cell were within 3 mJ/m² of their own records, which is 16% for Ag. Dilute cells from different seeds can be alike, and then understate the error. ", "fault_energy_mJ_per_m2": {"r2SCAN": -10.8, "PBEsol": -14.4, "RPBE": -5.5}, "agreement": "The methods agree on the sign. They span 8.9, or 87% of their mean size.", "by_cell_r2SCAN_mJ_per_m2": [-12.1, -10.6, -9.6], "by_slip_mJ_per_m2": {"r2SCAN": [-7.2, -19.4, -61.9, 61.3, -14.7, -30.6], "PBEsol": [-10.7, -22.5, -61.9, 53.8, -19.6, -33.5], "RPBE": [-1.4, -12.6, -42.6, 45.9, -8.9, -21.4]}, "standard_deviation_of_single_slips_r2SCAN_mJ_per_m2": 40.7, "at_the_fault_r2SCAN": {"on_the_coarser_mesh_mJ_per_m2": 8.9, "expansion_along_the_normal_ang": 0.01, "bonds_across_a_plane": {"Cu–Cu": {"count": 30.3, "mean_ang": 2.54}, "Cu–Si": {"count": 5.3, "mean_ang": 2.507}, "Si–Si": {"count": 0.3, "mean_ang": 2.664}}}, "before_the_slip_r2SCAN": {"a_ang": 3.583, "a_over_the_host's": 1.002, "bonds_in_the_cell": {"Cu–Cu": {"count": 362.0, "mean_ang": 2.536}, "Cu–Si": {"count": 68.0, "mean_ang": 2.516}, "Si–Si": {"count": 2.0, "mean_ang": 2.7}}, "mean_bader_charges_e": {"Cu": -0.01, "Si": 0.09}, "cell_ang": [[7.6, -4.388, 0.0], [0.0, 8.776, 0.0], [0.0, 0.0, 12.411]], "atoms_ang": ["Cu 1.249 0.732 1.035", "Cu 2.531 2.940 1.041", "Cu 3.786 0.724 1.020", "Cu 5.052 2.885 1.008", "Si 6.329 0.717 1.048", "Cu -0.034 7.282 1.044", "Cu 1.261 5.129 1.033", "Cu 2.505 -1.449 1.006", "Cu 3.788 5.120 1.020", "Cu 5.083 -1.466 1.060", "Cu 6.331 -3.666 1.046", "Cu 0.011 2.939 1.038", "Cu 2.525 1.462 3.099", "Cu 3.812 3.664 3.099", "Cu 5.064 1.442 3.078", "Cu 6.322 3.657 3.105", "Cu -0.012 5.826 3.102", "Cu 1.242 -0.732 3.101", "Cu 2.532 5.855 3.089", "Cu 3.767 -0.741 3.092", "Si 5.016 -2.952 3.037", "Cu 6.314 -0.760 3.128", "Cu -0.039 1.465 3.143", "Cu 1.291 3.651 3.112", "Cu 0.025 0.003 5.203", "Cu 1.268 2.185 5.187", "Cu 2.551 -0.005 5.157", "Cu 3.833 2.217 5.139", "Cu 5.072 0.023 5.182", "Cu 6.345 2.201 5.164", "Cu -0.003 4.369 5.189", "Cu 1.277 6.554 5.147", "Cu 2.535 4.384 5.185", "Cu 3.833 -2.192 5.142", "Cu 5.106 4.439 5.158", "Si 6.355 -2.149 5.224", "Si 1.355 0.679 7.207", "Cu 2.554 2.914 7.223", "Cu 3.816 0.740 7.244", "Cu 5.089 2.942 7.225", "Cu 6.348 0.749 7.256", "Cu 0.027 7.306 7.228", "Cu 1.271 5.102 7.244", "Cu 2.552 -1.475 7.232", "Cu 3.800 5.110 7.241", "Cu 5.070 -1.455 7.222", "Cu 6.379 -3.655 7.257", "Cu 0.036 2.890 7.283", "Cu 2.479 1.467 9.287", "Cu 3.790 3.654 9.298", "Cu 5.073 1.482 9.293", "Cu 6.325 3.671 9.329", "Cu 0.003 5.867 9.311", "Cu 1.250 -0.691 9.291", "Cu 2.533 5.841 9.288", "Cu 3.796 -0.719 9.337", "Cu 5.052 -2.920 9.300", "Cu 6.323 -0.717 9.315", "Si -0.081 1.506 9.354", "Cu 1.249 3.667 9.342", "Cu 0.008 -0.007 11.381", "Cu 1.260 2.184 11.377", "Si 2.561 -0.008 11.393", "Cu 3.763 2.181 11.336", "Cu 5.077 0.004 11.398", "Cu 6.330 2.189 11.376", "Cu -0.004 4.418 11.412", "Cu 1.292 6.613 11.341", "Cu 2.528 4.394 11.375", "Cu 3.809 -2.190 11.378", "Cu 5.043 4.370 11.393", "Cu 6.330 -2.213 11.384"]}, "run_times": ["r²SCAN relaxation of the perfect crystal, in the DFT code (1 atoms): 12 s on 8 vCPUs (AMD EPYC).", "r²SCAN relaxation and single point of the perfect alloy, in the DFT code, 3 runs (72 atoms): 593 to 766 s each on 16 vCPUs (AMD EPYC).", "r²SCAN relaxation and single point of the alloy, slipped on one plane, in the DFT code, 18 runs (72 atoms): 432 to 638 s each on 16 vCPUs (AMD EPYC).", "PBEsol search for the perfect crystal's volume, in the DFT code (1 atoms): 4 s on 8 vCPUs (AMD EPYC).", "PBEsol single points on r²SCAN's structures, in the DFT code, 7 runs (72 atoms): 173 to 215 s each on 16 vCPUs (AMD EPYC).", "RPBE search for the perfect crystal's volume, in the DFT code (1 atoms): 6 s on 8 vCPUs (AMD EPYC).", "RPBE single points on r²SCAN's structures, in the DFT code, 7 runs (72 atoms): 145 to 196 s each on 16 vCPUs (AMD EPYC)."]}